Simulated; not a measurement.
{"formula": "Cs2MgMnCl6", "space_group": "Fm-3m", "property": "magnetic ordering temperature, exchange couplings and magnons", "method": {"name": "r²SCAN+U+rVV10 (U = 1.7 eV on Mn) fit to collinear orders' energies, with a classical Monte Carlo", "program": "The DFT code and UppASD 6.0.2", "known_error": "On oxides and fluorides with a U it was mostly too low, and came within a quarter of the measured ordering temperature for 7 of 9 in our first test but only 1 of 11 in a second, where it gave 0.1 to 2 times the measured one, and it was far too high for a ferromagnetic iodide."}, "notes": ["The couplings are from the energies of collinear orders, with the relaxed crystal held. 8 runs were made, in cells of up to 40 atoms. The k-meshes have 12 to 36 points.", "The Curie–Weiss temperature is much rougher than an ordering temperature, and can have the wrong sign where couplings compete.", "A coupling's neighbours are the number of such pairs that an atom of its first site has, on average.", "With the same couplings, quantum spins S would have mean-field and Curie–Weiss temperatures (S + 1)/S times as large as these classical ones.", "With a U the couplings and magnons may still be too strong. Classical spins order too low, which can hide that in the temperature.", "The remaining notes are on the crystal's structure and ground state.", "In our tests on five chlorides and bromides, the gap in r²SCAN with a U was up to 1.5 eV too narrow.", "r²SCAN+U+rVV10 can choose the wrong magnetic order, or give one to a crystal that really has none."], "caution": "Some of these results are doubtful; see the notes after them.", "values": {"neel_temperature_K": null, "mean_field_temperature_K": 4.7, "curie_weiss_temperature_K": -14, "model_keeps_the_order": true, "magnon_bandwidth_meV": 0.97, "fastest_magnon_speed_km_per_s": 0.74, "mean_spins_with_what_they_induce_μB": {"Mn": 5.0}, "chief_couplings": [{"pair": "Mn–Mn", "distance_Å": 7.16, "neighbours": 12, "spins": "67% opposed", "J_meV": -0.3}]}, "structure": {"cell": {"a": 10.13}, "sites": [["Cs", "8c", 0.25, 0.25, 0.25], ["Mg", "4a", 0, 0, 0], ["Mn", "4b", 0.5, 0.5, 0.5], ["Cl", "24e", 0.2485, 0, 0]], "relaxed_in": "r²SCAN+U+rVV10 (U = 1.7 eV on Mn)", "starting_structure": "a calculated one from the Alexandria database"}, "ground_state": {"method": "r²SCAN+U+rVV10", "program": "dft", "energy_above_hull_meV_per_atom": 11, "magnetic_order": "antiferromagnetic"}, "notes_on_the_results": {"notes": ["They are fitted to E = −Σ J e·e over pairs of unit vectors, so a positive J favours parallel spins. There is 1 coupling, out to 7.2 Å, which takes in those of longer bonds. The fit misses the energies by 0.01 meV per spin, where those energies span 2.4 meV per spin.", "All of one atom's couplings add up to: Mn +1.21 meV. In such a sum each counts as positive where it favours this order. In the model, parallel spins lie 2.4 meV per spin above this order, with the structure held.", "In the model this order is stable against every small turn, so no spiral, canting or other order lies lower.", "In a classical Monte Carlo (UppASD) it orders at 1.5 K, against 4.7 K in mean field. In two directions or three the order has next to no stiffness against a slow twist, since its couplings are weak there, or cancel. The Monte Carlo's figure then rests on what little holds the order together, and on the shape of the sample that was simulated, so it isn't given as a value. Whether and where the real crystal orders would also depend on quantum fluctuations and on the anisotropy, which is left out.", "The magnons are from linear spin-wave theory without anisotropy. The long waves' speed in the slowest direction couldn't be settled."]}, "run_times": {"this_property": ["r²SCAN+U+rVV10 single point, 4 runs (20 atoms, spin-polarised): from 10 s (25 k-points) to 54 s (36 k-points) on 4 vCPUs, summing to 1.9 min.", "r²SCAN+U+rVV10 single point, 4 runs (40 atoms, spin-polarised): from 20 s to 39 s (both of those: 16 k-points) on 16 vCPUs, summing to 1.8 min.", "UppASD, classical Heisenberg Monte Carlo temperature scan with the model's ground state and spin waves (2 spins and 12 couplings per cell, supercells of some thousands of spins): 23 s on 16 vCPUs (AMD EPYC).", "Together these used 42 vCPU-minutes."]}}